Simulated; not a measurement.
{"film": "amorphous In–Ga–Zn oxide (In:Ga:Zn = 1:2:1)", "defect": "one H in an oxygen vacancy", "method": "Plane-wave PAW DFT in VASP 6.6.1, with the potentials In_d, Ga_d_GW, Zn, O and H, at 450 eV, in a periodic amorphous cell of about 72 metal atoms, made self-consistent at the one k-point (¼, ¼, ¼). Each run begins with a rough one in PBEsol, which in a charged cell gives a BRMIX warning, as it starts from neutral atoms. Every run is a single point at a structure that r²SCAN relaxed in our DFT code, in a cell that a learned potential had quenched. A defect's structure is a minimum from a search about one site. It needn't be the lowest there, nor its charge the stable one. The cell has one defect for about 100 O, and a uniform background cancels any charge. Its O are matched to the perfect film's by the least movement, which also names any vacant site, and a distance from the defect is from the nearest of that site and its H. r²SCAN and LAK are meta-GGAs, and HSE06 is a screened hybrid. A hyperfine coupling, as ESR or ENDOR sees it, is between the cell's one unpaired electron and a nucleus, with the atoms at rest, scalar relativity and no spin–orbit coupling. It has an isotropic (Fermi contact) part and a dipolar one, and its principal values include both. The core's polarisation is included for O, and left out for the metals. The nuclear g-factors are 5.586 for ¹H, −0.758 for ¹⁷O, 1.231 for ¹¹⁵In, 1.344 for ⁶⁹Ga and 0.350 for ⁶⁷Zn, from PySCF's table. An atom's spin is that within its own sphere, so the atoms' spins add up to less than one, and H's small sphere holds only about 37% of a neutral H atom's. The spread is the share of the atoms over which the spin lies, by the participation ratio of their spins' sizes. The pattern's standard deviation is that in field of all the ESR lines together, resolved splittings included, from the couplings of all the cell's In, Ga and H, taken as those isotopes, over all directions, at a g of 2 and in a much greater field. It isn't one line's width, and where one nucleus gives most of it, ESR may see separate lines. In, Ga and Zn count as bonded to O within 2.65, 2.35 and 2.5 Å, and to H within 2.45, 2.2 and 2.25, and H to O within 1.3.", "film's_making": "The film is modelled by 8 cubic, periodic and stoichiometric cells of 171 atoms, with no surface and no hydrogen of their own. A learned potential cooled each from a melt, at 10 K/ps from 1,900 to 700 K, at no pressure. r²SCAN relaxed the cells to zero pressure, though a cube keeps a shear stress of about 1 GPa, and aged them: it put a vacancy (neutral, and +2) or a proton at each O, or a hydride beside each metal atom, relaxed, undid that and relaxed again, and kept any form that was over 0.04 eV lower with no O–O or metal–metal bond. A wider search can still find lower ones. A sputtered or ALD film isn't made so, and its structure may differ.", "known_errors": "Such a form is almost never the stable one, and many sites have none. Of about 2,100, 99% lay over the mean of the two neighbouring charges in HSE06, and a neutral H atom by 1.7 to 3.2 eV. In eight small radicals in r²SCAN, each element's largest principal values were on average within 3% of those of PySCF with all electrons. In another, whose spin lies in a p orbital of O, r²SCAN's isotropic part there was 50% too large, and HSE06's 4%. At a Zn with spin in its d shell, the core's term that is left out can exceed the isotropic coupling. In six defects' cells in r²SCAN, four k-points moved the largest isotropic coupling by at most 3%, though in three the gap closed, so a larger cell, which wasn't tried, might not hold the electron so. LAK's and HSE06's values are at r²SCAN's structure, and would differ at their own. No second code has repeated a film.", "lab_check": "Against the largest principal values at ten nuclei, of interstitial Zn in ZnSe, H in CaF₂, muonium in MgO and the radicals ZnH, GaO and InO, HSE06's median miss was 5%, with eight within 30%, which passes our bars of 15% and three quarters. r²SCAN's was 5%, and LAK's 6%. But the only Ga and In among them, in GaO and InO, were 46 and 68% too small in HSE06, 30 and 44% in r²SCAN, and 10 and 12% in LAK. We found no measured coupling of a vacancy, or in a film.", "series": "Hyperfine couplings: single H atoms in oxygen vacancies in amorphous In–Ga–Zn oxide (In:Ga:Zn = 1:2:1)", "cell": {"name": "cell 8, site 122", "atoms_with_no_defect": "In18 Ga36 Zn18 O99", "side_Å": 12.93, "film's_density_g/cm³": 5.66}, "charge": "0", "hydrogen_is": "H on metal", "metals_about_the_vacant_site_in_the_perfect_film": "InGa2", "atoms_within_4_Å_of_the_defect_or_described_below,_by_their_numbers_in_this_cell,_xyz_in_Å": "the vacant site: -0.35 0.00 0.05; H 170: 0.00 0.00 0.00; Ga 29: 0.95 1.23 -0.12; Ga 34: -1.30 -2.09 -0.34; O 106: 0.43 -2.69 0.09; O 111: -1.54 -2.12 1.57; O 95: 0.91 2.33 1.41; O 149: -2.77 0.61 1.54; O 118: 0.59 2.46 -1.44; O 150: -3.01 -1.34 -0.55; O 115: 1.83 -0.58 -2.37; O 158: 2.83 1.13 -0.40; Ga 48: 0.33 -2.34 1.98; O 160: -2.45 2.24 -1.17; O 155: -0.56 0.93 3.25; O 102: -1.41 -2.27 -2.17; In 12: -3.63 0.66 -0.29; Ga 26: 1.17 1.44 3.02; Ga 22: -0.99 2.50 -2.38; Ga 32: -2.90 -1.08 2.28; In 16: -1.88 2.28 2.39; O 125: -0.74 0.96 -3.42; Ga 27: 0.70 -0.14 -3.72; O 116: 2.78 0.54 2.68; Zn 55: 1.80 -5.56 2.04; O 74: 0.85 -3.94 2.75", "about_this_form": ["A wider search in r²SCAN has since found a lower form at this site and charge."], "electrons": "one more than O²⁻, OH⁻, H⁻ and H₂ need", "spin's_spread": {"r²SCAN": 0.017, "LAK": 0.019, "HSE06": 0.016}, "atom_with_the_most_spin_in_its_sphere": {"r²SCAN": "Ga 48", "LAK": "Ga 48", "HSE06": "Ga 48"}, "nuclei,_which_are_any_H_and_the_atoms_with_the_most_spin_or_contact_density": [{"nucleus": "¹H of atom 170", "neighbours_(and_how_many_O_each_metal_has)": "Ga at 1.56 Å (3 O); nearest O at 2.73 and 2.87 Å", "spin_in_s,_p_and_d": {"r²SCAN": "0.003 0.000 0.000", "LAK": "0.004 0.000 0.000", "HSE06": "0.003 0.000 0.000"}, "isotropic_coupling_MHz": {"r²SCAN": 13.4, "LAK": 14.7, "HSE06": 10.3}, "principal_values_MHz": {"r²SCAN": [10.9, 11.2, 18.1], "LAK": [12.3, 12.6, 19.3], "HSE06": [7.6, 7.9, 15.3]}}, {"nucleus": "⁶⁹Ga of atom 48", "neighbours": "O at 1.84, 1.92 and 1.93 Å; nearest metal Ga at 2.85 Å", "from_the_defect_Å": 3.09, "in_the_perfect_film": "O at 1.89, 1.90, 1.96, 1.97 and 2.06 Å; nearest metal Ga at 2.81 Å", "moved_from_there_Å": 2.0, "spin_in_s,_p_and_d": {"r²SCAN": "0.205 0.134 0.001", "LAK": "0.206 0.128 -0.001", "HSE06": "0.212 0.134 0.004"}, "isotropic_coupling_MHz": {"r²SCAN": 4035, "LAK": 4148, "HSE06": 4143}, "principal_values_MHz": {"r²SCAN": [3955, 3956, 4196], "LAK": [4064, 4066, 4315], "HSE06": [4061, 4061, 4308]}}, {"nucleus": "¹⁷O of atom 74", "neighbours_(and_how_many_O_each_metal_has)": "Ga at 1.84 Å (3 O), Ga at 1.88 Å (5 O), Zn at 2.01 Å (4 O), Zn at 2.49 Å (5 O)", "from_the_defect_Å": 4.88, "in_the_perfect_film": "Ga at 1.89 Å (5 O), Ga at 1.89 Å (5 O), Zn at 1.98 Å (4 O)", "moved_from_there_Å": 0.12, "spin_in_s,_p_and_d": {"r²SCAN": "0.009 0.072 0.000", "LAK": "0.009 0.077 0.000", "HSE06": "0.010 0.070 0.000"}, "isotropic_coupling_MHz": {"r²SCAN": -81, "LAK": -82, "HSE06": -82}, "principal_values_MHz": {"r²SCAN": [-66, -67, -111], "LAK": [-67, -68, -111], "HSE06": [-67, -67, -111]}}, {"nucleus": "¹⁷O of atom 111", "neighbours_(and_how_many_O_each_metal_has)": "Ga at 1.86 Å (4 O), Ga at 1.92 Å (3 O), Ga at 1.93 Å (4 O)", "from_the_defect_Å": 2.87, "in_the_perfect_film": "Ga at 1.85 Å (4 O), Ga at 1.90 Å (5 O), Ga at 2.05 Å (5 O)", "moved_from_there_Å": 0.32, "spin_in_s,_p_and_d": {"r²SCAN": "0.008 0.048 0.000", "LAK": "0.008 0.051 0.000", "HSE06": "0.008 0.047 0.000"}, "isotropic_coupling_MHz": {"r²SCAN": -69.9, "LAK": -70.6, "HSE06": -70.1}, "principal_values_MHz": {"r²SCAN": [-59.8, -60.0, -89.8], "LAK": [-60.7, -60.9, -90.1], "HSE06": [-59.9, -60.2, -90.3]}}, {"nucleus": "⁶⁷Zn of atom 55", "neighbours": "O at 1.90, 1.93, 2.01 and 2.13 Å; nearest metal Ga at 2.96 Å", "from_the_defect_Å": 6.19, "in_the_perfect_film": "O at 1.87, 1.98, 1.98 and 2.12 Å; nearest metal Ga at 2.91 Å", "moved_from_there_Å": 0.09, "spin_in_s,_p_and_d": {"r²SCAN": "0.003 0.003 0.003", "LAK": "0.003 0.003 0.003", "HSE06": "0.003 0.003 0.002"}, "isotropic_coupling_MHz": {"r²SCAN": 12.6, "LAK": 10.9, "HSE06": 11.4}, "principal_values_MHz": {"r²SCAN": [11.3, 12.1, 14.3], "LAK": [9.6, 10.4, 12.6], "HSE06": [10.4, 10.9, 12.9]}}, {"nucleus": "⁶⁹Ga of atom 34", "neighbours": "O at 1.84, 1.88, 1.88 and 1.93 Å; nearest metal Ga at 2.85 Å", "from_the_defect_Å": 2.32, "in_the_perfect_film": "O at 1.89, 1.89, 1.94, 1.97 and 2.05 Å; nearest metal Ga at 2.96 Å", "moved_from_there_Å": 0.46, "spin_in_s,_p_and_d": {"r²SCAN": "0.003 0.002 0.000", "LAK": "0.003 0.002 0.001", "HSE06": "0.003 0.002 0.000"}, "isotropic_coupling_MHz": {"r²SCAN": 59.6, "LAK": 51.0, "HSE06": 51.0}, "principal_values_MHz": {"r²SCAN": [57.0, 58.1, 63.7], "LAK": [48.4, 49.3, 55.3], "HSE06": [48.7, 49.7, 54.6]}}, {"nucleus": "¹¹⁵In of atom 16", "neighbours": "O at 2.05, 2.07, 2.07 and 2.14 Å; nearest metal Zn at 3.00 Å", "from_the_defect_Å": 3.61, "in_the_perfect_film": "O at 2.09, 2.10, 2.14, 2.17, 2.24 and 2.52 Å; nearest metal Ga at 2.91 Å", "moved_from_there_Å": 1.44, "spin_in_s,_p_and_d": {"r²SCAN": "0.001 0.000 0.000", "LAK": "0.001 0.000 0.000", "HSE06": "0.001 0.000 0.000"}, "isotropic_coupling_MHz": {"r²SCAN": 37.9, "LAK": 31.8, "HSE06": 29.7}, "principal_values_MHz": {"r²SCAN": [37.3, 37.6, 38.9], "LAK": [31.0, 31.3, 33.0], "HSE06": [29.1, 29.4, 30.7]}}], "ESR_pattern's_standard_deviation_mT": {"whole": {"r²SCAN": 161.3, "LAK": 165.8, "HSE06": 165.6}, "without_the_nucleus_that_adds_most": {"r²SCAN": 6.0, "LAK": 4.9, "HSE06": 4.6}}, "run_times": ["r²SCAN single point with spin, and hyperfine couplings, in VASP (171 atoms): 1,675 s on 16 vCPUs (Intel Xeon).", "LAK single point with spin, and hyperfine couplings, in VASP (171 atoms): 1,151 s on 16 vCPUs (Intel Xeon).", "HSE06 single point with spin, and hyperfine couplings, in VASP (171 atoms): 3,720 s on 32 vCPUs (AMD EPYC)."]}